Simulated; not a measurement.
{"formula": "La2Pd4GaSn", "space_group": "P-3m1", "property": "relaxed structure and formation energy", "method": {"name": "r²SCAN", "program": "dft", "known_error": "On alloys and other crystals with few anions or none in our tests, it missed measured formation enthalpies by 0.05 eV per atom and volumes by 1.5% on average. Its competing phases and elements may have used any of our builds. Put on one zero, their energies agreed within 0.13 meV per atom in nine of ten, but about one magnetic run in fifty ended in another state."}, "notes": ["A learned potential took the relaxation's first steps, and DFT finished it. No distortion of lower symmetry was looked for, except any that an order of spins or orbitals brings, so the crystal may be unstable against one.", "The values with spin–orbit coupling rest on a further run, with no atom moved. All the others leave it out.", "The hull is built from a list of measured and predicted phases of these elements, in the same method. Most of those were relaxed by a learned potential and then loosely by DFT, which in a few left the potential's cell as it was.", "In our tests the cohesive energies of 22 transition metals missed by 0.4 eV per atom on average, and a compound carries its elements' errors in proportion.", "The states at the Fermi level are averaged over about 0.1 eV.", "A label such as Pd1 counts that element's sites, in the structure's order.", "Our list of phases has no other structure of this formula, so none was compared.", "r²SCAN puts grey tin, the reference for Sn, about 0.1 eV per atom too far below white tin, the metal (against the real difference in Mehl et al., arXiv:2010.07168). So a metal's formation energy can be about 0.1 eV too high for each Sn atom, as our fit to measured intermetallics also finds, with a wide scatter. That changes its energy above the hull only where elemental Sn is a competing phase."], "values": {"formation_energy_eV_per_atom": -0.859, "energy_above_hull_meV_per_atom": 48, "cohesive_energy_eV_per_atom": 4.65, "band_gap_eV": 0.0, "states_at_fermi_level_per_eV_per_atom": 0.58, "unenhanced_sommerfeld_coefficient_mJ_per_K2_per_mol_of_atoms": 1.36, "density_g_per_cm3": 8.65, "volume_Å3_per_atom": 21.41, "magnetic_order": "none", "formation_energy_with_spin_orbit_eV_per_atom": -0.857, "band_gap_with_spin_orbit_eV": 0.0, "states_at_fermi_level_with_spin_orbit_per_eV_per_atom": 0.57, "dimensions_of_bonding": 3, "is_polar": false, "nearest_neighbours_Å": {"Pd–Ga": 2.7, "Pd–Sn": 2.73, "La–Pd": 2.97}, "neighbours": {"La": "8 Pd at 2.97 to 3.17 Å, 3 Ga at 3.52 Å and 3 Sn at 3.58 Å", "Pd1": "3 Sn at 2.73 Å, 4 Pd (3 at 3.02 and 1 at 3.40 Å) and 4 La (3 at 3.12 and 1 at 3.17 Å)", "Pd2": "3 Ga at 2.70 Å, 4 Pd (3 at 2.91 and 1 at 3.40 Å) and 4 La (1 at 2.97 and 3 at 3.14 Å)", "Ga": "6 Pd at 2.70 Å and 6 La at 3.52 Å [distorted icosahedron]", "Sn": "6 Pd at 2.73 Å and 6 La at 3.58 Å [distorted icosahedron]"}, "lowest_mixture_of_other_formulas": [{"formula": "LaPdSn", "space_group": "P-62m", "share_of_atoms": 0.375, "formation_energy_eV_per_atom": -0.985, "structure_is_from": "the Materials Project"}, {"formula": "LaPd4Ga", "space_group": "Cmmm", "share_of_atoms": 0.375, "formation_energy_eV_per_atom": -0.835, "structure_is_by_analogy": true}, {"formula": "LaPd2Ga", "space_group": "Pnma", "share_of_atoms": 0.25, "formation_energy_eV_per_atom": -0.898, "structure_is_from": "the Materials Project"}], "energy_above_that_mixture_meV_per_atom": 48}, "structure": {"cell": {"a": 4.553, "c": 9.538}, "sites": [["La", "2d", "1/3", "2/3", 0.2459], ["Pd", "2d", "1/3", "2/3", 0.5778], ["Pd", "2d", "1/3", "2/3", 0.9342], ["Ga", "1a", 0, 0, 0], ["Sn", "1b", 0, 0, 0.5]], "relaxed_in": "r²SCAN", "before_relaxation": {"source": "a calculated one from the Open Quantum Materials Database", "space_group": "P-3m1", "cell": {"a": 4.588, "c": 9.53}, "sites": [["La", "2d", "1/3", "2/3", 0.2459], ["Pd", "2d", "1/3", "2/3", 0.5794], ["Pd", "2d", "1/3", "2/3", 0.9309], ["Ga", "1a", 0, 0, 0], ["Sn", "1b", 0, 0, 0.5]]}}, "notes_on_the_results": {"notes": ["The formation energy is relative to double hcp La, fcc Pd (ferromagnetic in r²SCAN, unlike the real metal; the moments lower that metal by about 10 meV per Pd atom), α-Ga and grey Sn.", "No lower state came from starting with parallel or opposed spins. The first, coarse run had moments, which died in the relaxation."]}, "run_times": {"relaxation_and_ground_state": ["The learned potential PET-MAD, first guess at the structure, which DFT may not use (8 atoms): 9 s on 4 vCPUs (AMD EPYC).", "r²SCAN single point, 8 runs (8 atoms): from 6 s (243 k-points, light settings) to 19 s (243 k-points, spin-polarised, light settings) on 4 vCPUs (AMD EPYC), summing to 98 s.", "r²SCAN single point, 4 runs (16 atoms, 128 k-points, spin-polarised, light settings): 9 to 18 s each on 16 vCPUs (AMD EPYC), summing to 58 s.", "r²SCAN relaxation, 2 runs (8 atoms, 243 k-points, spin-polarised, 5 steps): 10 to 13 s each on 16 vCPUs (AMD EPYC).", "r²SCAN single point with band energies (8 atoms, 300 k-points, bands at 191 k-points): 11 s on 16 vCPUs (AMD EPYC).", "r²SCAN single point with density of states (8 atoms, 144 k-points, 1,152-point k-mesh for the density of states): 17 s on 4 vCPUs (AMD EPYC).", "r²SCAN+SOC single point with density of states (8 atoms, 144 k-points, 1,152-point k-mesh for the density of states): 19 s on 16 vCPUs (AMD EPYC).", "Together these used 38 vCPU-minutes."]}}